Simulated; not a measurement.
{"property": "hyperfine couplings of a paramagnetic defect, as ESR and ENDOR would see them", "host": "polar orthorhombic HfO₂", "formula": "HfO2", "defect": "an interstitial H", "symbol": "H_i", "charge": 0, "spin_S": "1/2", "method": "Every coupling is calculated by DFT, and not measured, in the plane-wave PAW program VASP 6.6.1 (a patched build), with the tensors as in Szász, Hornos, Marsman and Gali (Phys. Rev. B 88, 075202). Each is under its method's name: the screened hybrid HSE06; DD-PBE0, an unscreened hybrid with a share of 1/ε∞ = 0.212 of exact exchange (with ε∞ from r²SCAN in our DFT code); the meta-GGA r²SCAN; or the GGA PBEsol. With less exact exchange a trapped carrier tends to spread further. The cell has 144 sites, on r²SCAN's lattice from our DFT code, with the Γ point alone, a cutoff of 400 eV and the PAW files H, Hf_sv and O. The starting structure and the spin came from an earlier search over sites, shapes and spins, in r²SCAN and HSE06 in our DFT code. HSE06 relaxed it at that spin, aiming at forces under 0.05 eV/Å. Each method was then made self-consistent at that one structure and spin, from HSE06's orbitals. The contact term includes VASP's perturbative term for the core's polarisation at O, which VASP finds with a GGA's potential in every method. It leaves out the frozen core's polarisation at Hf. No quadrupole coupling is given for Hf, as the field gradient there depends too much on the PAW file or on spin–orbit coupling. The calculation is scalar-relativistic, with no spin–orbit coupling, and so has no g shift and no orbital term. It has no vibrations either. Nuclear spins, moments and abundances are from EasySpin's table, after Stone (IAEA INDC(NDS)-0658 and 0650).", "lab_check": "Couplings of a host's own d metal, or of a guest like it, with spin in its d shell are hardly checked, and may be as poor as those of other transition metals. For transition-metal guests' own nuclei, the method missed its check against 28 measured couplings: HSE06's median error in a coupling's size was 39%, with 8 within 30%. DD-PBE0's was 39%, r²SCAN's 51% and PBEsol's 48%. Even the 16 d³ and d⁵ ions of V to Fe, which have little orbital moment, were all too small in size in HSE06, by 30 to 57%. The 5 d⁷ and d⁸ ions of Co, Ni and Cu, whose orbital term is left out, were all too large, by 15 to 216%. For nuclei other than transition-metal guests' own, the method passed its check against 73 measured couplings of 45 centres: HSE06's median error in a coupling's size was 7%, with 65 within 30%. DD-PBE0's was 7%, r²SCAN's 10% and PBEsol's 19%. HSE06's median error in 16 measured quadrupole couplings' sizes was 8%, and 58 of 71 centres had the point group of their source's model. Signs weren't checked, and many of the measured values were read from abstracts or from others' tables. Another 8 measured centres have no finished calculation.", "known_error": "In tests in HSE06 on a few centres, the largest coupling of the atom with the most spin changed by up to 7% in a cell twice as large (5 centres, in SiC, AlN, Si₃N₄ and HfO₂), by up to 3% with a higher cutoff and finer grids (9 centres), and by under 1% when relaxed further (10). In the first two of those tests, weaker couplings changed by up to 11% and 6%. All of those were at the Γ point. For five more centres in smaller cells of InGaZnO₄, In₂O₃ and ZnO, three of them at a mean-value point, the higher cutoff and finer grids changed none by over 4%. In narrower gaps the spin reaches further, and the errors are larger: for Se⁺ in Si, in PBEsol, 512 sites on a mesh changed the nearest Si's coupling by about 20%, and a weaker one by over a factor of two. Each PAW file was tested on a few small radicals or free ions, against all-electron X2C in PySCF in the same functional, with the coupling's operator by our own code. Each isotope below has VASP's error in a for the worst test with s-like spin, and for the worst with pure p or d spin, whose a comes from polarisation alone, where there was such a test. Those errors are percentages of the all-electron HSE06 value, and a positive one lies on the side away from zero. With p or d spin, much of r²SCAN's and PBEsol's difference from HSE06 in a is this error in the core's treatment, so b and the atoms' spins compare the functionals more fairly. The field gradients weren't tested in that way. Quadrupole couplings of B, Zn, Ga, Ge and In may be somewhat off. Searching 61 defects again, with three times the random moves, found a lower state at 7 of their 183 stable charges (4%).", "definitions": "Couplings are for H = S·A·I, with the state's whole spin S, and include the sign of the isotope's magnetic moment. The isotropic part a is the contact term. The axial part b is half of the dipolar principal value of largest size, so an axial tensor has a + 2b along its axis and a − b across it. At g = 2, 28.0 MHz splits a line by 1 mT. Vzz is the electric field gradient's principal value of largest size, and η is |Vxx − Vyy|/|Vzz|. In the methods other than HSE06, b and Vzz are from the principal values whose axes lie nearest to HSE06's. An atom's spin is the net spin, in electrons, of all the space that is nearer to it than to any other atom, so a vacancy's is shared among its neighbours. The parts by angular momentum are those within its PAW sphere, which misses much of a diffuse orbital and can take in some of a neighbour's. Places are in Å from the defect's middle. They and the axes are in the Cartesian frame of the primitive cell below. A small v is a vacancy.", "notes": ["In the search this charge was never the lowest, at any Fermi level in the gap, so it would be seen only out of equilibrium, as after light or irradiation.", "Spin lies in the d shell of Hf. Except in high-spin d⁵ and octahedral d³, the missing orbital term can change its couplings by up to a factor of three, or even their sign.", "In the search for starts this host's cell held electrons even around isovalent Zr, so a weakly held electron may be partly the host's own."], "structure_in_HSE06": {"in_words": "One H lies between the sites, with 1 O at 1.05 Å.", "atoms_as_element_x_y_z_spin": ["H 0.00 0.00 0.00 0.28", "O -0.39 0.66 -0.72 0.11", "Hf -2.25 -0.47 0.11 0.08", "O 1.46 -1.36 -1.23 0.01", "O -1.15 -1.72 -1.22 0.01", "O 0.96 1.29 1.83 0.01", "Hf 0.48 2.41 0.07 0.01", "Hf 0.05 -0.45 2.50 0.18", "O -1.70 0.56 1.86 0.02", "O 1.69 -1.44 1.31 0.03", "Hf 0.10 -0.45 -2.57 0.01", "O -1.08 -1.96 1.37 0.07", "O 2.18 1.31 -0.65 0.00", "Hf 0.41 -2.71 0.07 0.06"]}, "spin_on_all_atoms_by_element": {"HSE06": {"H": 0.28, "Hf": 0.39, "O": 0.33}, "DD-PBE0": {"H": 0.28, "Hf": 0.39, "O": 0.33}, "r²SCAN": {"H": 0.27, "Hf": 0.39, "O": 0.33}, "PBEsol": {"H": 0.25, "Hf": 0.41, "O": 0.33}}, "isotopes": {"¹H": {"I": "1/2", "γ/2π_MHz/T": 42.577, "natural_abundance_percent": 99.9885, "tests_on_radicals": {"with s-like spin": {"all_electron_a_in_HSE06_MHz": 1440, "VASP's_error_percent": {"HSE06": 0, "r²SCAN": 1, "PBEsol": 0}}}}, "¹⁷O": {"I": "5/2", "γ/2π_MHz/T": -5.774, "Q_barn": -0.0256, "natural_abundance_percent": 0.038, "tests_on_radicals": {"with s-like spin": {"all_electron_a_in_HSE06_MHz": -275, "VASP's_error_percent": {"HSE06": 3, "r²SCAN": 15, "PBEsol": 6}}, "with pure p spin": {"all_electron_a_in_HSE06_MHz": -58.8, "VASP's_error_percent": {"HSE06": 5, "r²SCAN": 69, "PBEsol": 19}}, "VASP's_error_in_b_in_HSE06_percent": 2}}, "¹⁷⁷Hf": {"I": "7/2", "γ/2π_MHz/T": 1.728, "Q_barn": 3.37, "natural_abundance_percent": 18.6, "tests_on_radicals": {"with pure d spin": "none", "with s-like spin": {"all_electron_a_in_HSE06_MHz": 511, "VASP's_error_percent": {"HSE06": 10, "r²SCAN": 10, "PBEsol": 12}}, "VASP's_error_in_b_in_HSE06_percent": -7}}}, "about_the_shells": "No symmetry was imposed on the runs. The approximate point group has those of the crystal's operations that keep the nearby atoms within 0.07 Å (0.2 Å in a flexible network, if its bonds match), and the main spins and their couplings within 15%, in HSE06 or on a mesh if one was run. Spins and tensors are averaged over it, since the supercell and its k-point often have less symmetry than the defect. Where they split like nuclei by more than that, the group found is too low. A shell is the nuclei of one element that lie about as far from the defect's middle and whose principal values match within about 5% of the largest, by symmetry or by chance. Its values are their mean, and its place, neighbours and axis are those of one of them. Only the defect's own atoms, those with the most spin and the most strongly coupled are given, and none that lies nearly as close to the defect's image in the next cell. The values are for one frozen structure, whose spin can be gathered on fewer atoms than ESR finds. A real centre that hops or tunnels between like distortions shows their average, and one on another of the host's sites may differ.", "approximate_point_group": "C1", "shells": [{"nucleus": "¹H", "count": 1, "role": "the defect's own and the one with the most spin in HSE06", "place_Å": "0.00 0.00 0.00", "neighbours": "1 O at 1.05 Å and 3 Hf at 2.30 to 2.54 Å", "spin_on_each_atom": {"HSE06": 0.282, "DD-PBE0": 0.279, "r²SCAN": 0.273, "PBEsol": 0.251}, "spin_in_its_sphere_in_HSE06": {"s": 0.015, "p": 0.018}, "isotropic_a_MHz": {"HSE06": 52.6, "DD-PBE0": 54.9, "r²SCAN": 70.4, "PBEsol": 63.6}, "axial_b_MHz": {"HSE06": 22.3, "DD-PBE0": 22.0, "r²SCAN": 22.6, "PBEsol": 18.3}, "principal_values_in_HSE06_MHz": [97.3, 32.0, 28.4], "axis_of_b_in_HSE06": "0.10 -0.62 0.78"}, {"nucleus": "¹⁷O", "count": 1, "place_Å": "-0.39 0.66 -0.72", "from_the_nearest_atom_with_the_most_spin_Å": 1.05, "neighbours": "1 H at 1.05 Å and 3 Hf at 2.12 to 2.32 Å", "spin_on_each_atom": {"HSE06": 0.107, "DD-PBE0": 0.106, "r²SCAN": 0.106, "PBEsol": 0.093}, "spin_in_its_sphere_in_HSE06": {"s": 0.012, "p": 0.079}, "isotropic_a_MHz": {"HSE06": -114, "DD-PBE0": -112, "r²SCAN": -116, "PBEsol": -96.9}, "core's_part_of_a_in_HSE06_MHz": 12.8, "axial_b_MHz": {"HSE06": -17.2, "DD-PBE0": -17.1, "r²SCAN": -16.9, "PBEsol": -14.7}, "principal_values_in_HSE06_MHz": [-148, -96.8, -96.3], "axis_of_b_in_HSE06": "0.27 -0.63 0.73", "quadrupole_coupling_eQVzz/h_MHz": {"HSE06": -5.3, "DD-PBE0": -5.3, "r²SCAN": -5.45, "PBEsol": -5.12}, "η_in_HSE06": 0.26}, {"nucleus": "¹⁷O", "count": 1, "place_Å": "-1.08 -1.96 1.37", "from_the_nearest_atom_with_the_most_spin_Å": 2.62, "neighbours": "4 Hf at 2.11 to 2.27 Å", "spin_on_each_atom": {"HSE06": 0.072, "DD-PBE0": 0.072, "r²SCAN": 0.071, "PBEsol": 0.07}, "spin_in_its_sphere_in_HSE06": {"s": 0.003, "p": 0.035}, "isotropic_a_MHz": {"HSE06": -23.1, "DD-PBE0": -22.5, "r²SCAN": -27.7, "PBEsol": -16.1}, "core's_part_of_a_in_HSE06_MHz": 6.22, "axial_b_MHz": {"HSE06": -8.53, "DD-PBE0": -8.54, "r²SCAN": -8.73, "PBEsol": -8.09}, "principal_values_in_HSE06_MHz": [-40.2, -14.7, -14.5], "axis_of_b_in_HSE06": "0.36 0.77 -0.53", "quadrupole_coupling_eQVzz/h_MHz": {"HSE06": -1.18, "DD-PBE0": -1.17, "r²SCAN": -1.18, "PBEsol": -1.12}, "η_in_HSE06": 0.91}, {"nucleus": "¹⁷⁷Hf", "count": 1, "place_Å": "-2.57 -2.79 2.61", "from_the_nearest_atom_with_the_most_spin_Å": 4.6, "neighbours": "7 O at 2.05 to 2.22 Å", "spin_on_each_atom": {"HSE06": 0.014, "DD-PBE0": 0.014, "r²SCAN": 0.016, "PBEsol": 0.018}, "spin_in_its_sphere_in_HSE06": {"s": 0.001, "p": 0.001, "d": 0.013}, "isotropic_a_MHz": {"HSE06": 29.5, "DD-PBE0": 29.9, "r²SCAN": 27.6, "PBEsol": 30.9}, "axial_b_MHz": {"HSE06": 0.98, "DD-PBE0": 1.0, "r²SCAN": 0.9, "PBEsol": 1.08}, "principal_values_in_HSE06_MHz": [31.4, 29.1, 27.8], "axis_of_b_in_HSE06": "0.77 0.33 -0.55"}, {"nucleus": "¹⁷⁷Hf", "count": 1, "place_Å": "0.05 -0.45 2.50", "from_the_nearest_atom_with_the_most_spin_Å": 2.54, "neighbours": "7 O at 2.08 to 2.25 Å and 1 H at 2.54 Å", "spin_on_each_atom": {"HSE06": 0.184, "DD-PBE0": 0.181, "r²SCAN": 0.179, "PBEsol": 0.166}, "spin_in_its_sphere_in_HSE06": {"s": 0.002, "p": 0.005, "d": 0.17}, "isotropic_a_MHz": {"HSE06": 11.6, "DD-PBE0": 12.2, "r²SCAN": 7.59}, "axial_b_MHz": {"HSE06": 9.59, "DD-PBE0": 9.7, "r²SCAN": 8.63, "PBEsol": 9.24}, "principal_values_in_HSE06_MHz": [30.8, 2.62, 1.41], "axis_of_b_in_HSE06": "0.03 -0.18 0.98"}, {"nucleus": "¹⁷⁷Hf", "count": 1, "place_Å": "2.71 -2.78 2.59", "from_the_nearest_atom_with_the_most_spin_Å": 4.66, "neighbours": "7 O at 2.03 to 2.27 Å", "spin_on_each_atom": {"HSE06": 0.006, "DD-PBE0": 0.006, "r²SCAN": 0.007, "PBEsol": 0.007}, "spin_in_its_sphere_in_HSE06": {"s": 0.001, "d": 0.006}, "isotropic_a_MHz": {"HSE06": 20.5, "DD-PBE0": 20.7, "r²SCAN": 19.6, "PBEsol": 21.0}, "axial_b_MHz": {"HSE06": 0.64, "DD-PBE0": 0.65, "r²SCAN": 0.59, "PBEsol": 0.71}, "principal_values_in_HSE06_MHz": [21.8, 20.0, 19.6], "axis_of_b_in_HSE06": "-0.47 0.79 -0.40"}, {"nucleus": "¹⁷O", "count": 1, "place_Å": "1.69 -1.44 1.31", "from_the_nearest_atom_with_the_most_spin_Å": 2.58, "neighbours": "4 Hf at 2.11 to 2.25 Å", "spin_on_each_atom": {"HSE06": 0.034, "DD-PBE0": 0.034, "r²SCAN": 0.034, "PBEsol": 0.033}, "spin_in_its_sphere_in_HSE06": {"s": 0.001, "p": 0.012}, "isotropic_a_MHz": {"HSE06": -11.1, "DD-PBE0": -10.9, "r²SCAN": -14.6, "PBEsol": -8.03}, "core's_part_of_a_in_HSE06_MHz": 2.08, "axial_b_MHz": {"HSE06": -3.56, "DD-PBE0": -3.58, "r²SCAN": -3.75, "PBEsol": -3.36}, "principal_values_in_HSE06_MHz": [-18.3, -7.64, -7.51], "axis_of_b_in_HSE06": "-0.55 0.64 -0.53", "quadrupole_coupling_eQVzz/h_MHz": {"HSE06": -1.33, "DD-PBE0": -1.33, "r²SCAN": -1.33, "PBEsol": -1.32}, "η_in_HSE06": 0.53}, {"nucleus": "¹⁷⁷Hf", "count": 1, "place_Å": "-2.25 -0.47 0.11", "from_the_nearest_atom_with_the_most_spin_Å": 2.3, "neighbours": "7 O at 2.04 to 2.32 Å and 1 H at 2.30 Å", "spin_on_each_atom": {"HSE06": 0.079, "DD-PBE0": 0.08, "r²SCAN": 0.077, "PBEsol": 0.084}, "spin_in_its_sphere_in_HSE06": {"p": 0.001, "d": 0.079}, "isotropic_a_MHz": {"HSE06": -9.25, "DD-PBE0": -8.32, "r²SCAN": -15.4}, "axial_b_MHz": {"HSE06": 2.47, "DD-PBE0": 2.58, "r²SCAN": 2.04, "PBEsol": 2.83}, "principal_values_in_HSE06_MHz": [-12.3, -11.1, -4.31], "axis_of_b_in_HSE06": "0.98 0.10 0.19"}], "agreement_between_methods": {"about": "Each is against HSE06. The overlap is 1 − Σ|s − s′|/Σ(|s| + |s′|) over all atoms, and is 1 where their spins are the same. The counts and the mean are over the shells above that have a principal value of 5 MHz or more in HSE06, and the mean is of the changes' sizes, in the principal value whose axis lies nearest to that of HSE06's largest. DD-PBE0 has nearly HSE06's share of exact exchange in this host, so their agreement is little test.", "DD-PBE0": {"overlap_of_the_atoms'_spins": 0.99, "shells_with_the_same_sign_of_a": "8 of 8", "same_strongest_shell": true, "mean_change_in_the_largest_principal_value_percent": 2}, "r²SCAN": {"overlap_of_the_atoms'_spins": 0.98, "shells_with_the_same_sign_of_a": "8 of 8", "same_strongest_shell": true, "mean_change_in_the_largest_principal_value_percent": 16}, "PBEsol": {"overlap_of_the_atoms'_spins": 0.93, "shells_with_the_same_sign_of_a": "8 of 8", "same_strongest_shell": true, "mean_change_in_the_largest_principal_value_percent": 13}}, "host_crystal": {"space_group": "Pca2_1", "primitive_cell_Å": ["0.0000 5.0301 0.0000", "0.0000 0.0000 5.0588", "5.2461 0.0000 0.0000"], "supercell_matrix": [[-2, 1, -1], [1, -2, -1], [-1, -2, 1]], "nearest_image_Å": 12.4}, "run_times": ["a rough start in PBEsol or PBEsol+U, an HSE06 relaxation, and the couplings in HSE06 and then in the three other methods, in VASP (145 atoms): 4,852 s on 16 vCPUs (AMD EPYC)."]}